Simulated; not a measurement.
{"formula": "RbHgPuTe3", "space_group": "P2_1/m", "property": "relaxed structure and formation energy", "method": {"name": "r²SCAN+rVV10", "program": "dft", "known_error": "On compounds of Pa to Cm in our tests, with or without rVV10, it missed over 50 measured formation enthalpies by 0.07 to 0.08 eV per atom and 147 volumes by 2.2% on average."}, "notes": ["A learned potential took the relaxation's first steps, and DFT finished it. No distortion of lower symmetry was looked for, except any that an order of spins or orbitals brings, so the crystal may be unstable against one.", "The values with spin–orbit coupling rest on a further run, with no atom moved and the spins started along c. All the others leave it out. With Pa to Cm we haven't tested the coupling's effect on the formation energy against measurement, and it can differ much between functionals and between programs.", "The hull is built from a list of measured and predicted phases of these elements, in the same method. Most of those were relaxed by a learned potential and then loosely by DFT, which in a few left the potential's cell as it was.", "In our tests the cohesive energies of Th to Cm missed by up to 1 eV per atom.", "The density takes Pu's mass number as 244.", "A label such as Te1 counts that element's sites, in the structure's order.", "Our list of phases has no other structure of this formula, so none was compared.", "A partly filled 5f shell has several states in r²SCAN, and a calculation can end in one that is up to 0.1 eV per atom above the lowest, with another gap and another ranking of the magnetic orders.", "The moments on plutonium are the spins alone, without the orbital moment, which opposes the spin and is usually as large or larger. The real moments on plutonium, and their order, may be quite different, or they may vanish. With five 5f electrons plutonium's real moment is about 1 μB at most, and with six it is zero, so a larger spin here doesn't mean a larger real moment.", "Plutonium has no stable isotope, so this crystal is radioactive.", "Its two gaps alone don't show whether spin–orbit coupling has inverted the bands.", "With spin–orbit coupling a gap in r²SCAN+rVV10 is usually too narrow, unless the bands are inverted, so it needn't be nearer the real one than the gap without.", "r²SCAN+rVV10 can choose the wrong magnetic order, or give one to a crystal that really has none."], "caution": "Some of these results are doubtful; see the notes after them.", "structure": {"cell": {"a": 9.394, "b": 4.567, "c": 10.836, "beta": 107.01}, "sites": [["Rb", "2e", 0.2264, 0.25, 0.2653], ["Hg", "2e", 0.0899, 0.25, 0.6206], ["Pu", "2e", 0.6821, 0.25, 0.1381], ["Te", "2e", 0.0891, 0.25, 0.8767], ["Te", "2e", 0.5367, 0.25, 0.8401], ["Te", "2e", 0.7685, 0.25, 0.4553]], "relaxed_in": "r²SCAN+rVV10", "before_relaxation": {"source": "a calculated one from the Alexandria database", "space_group": "P2_1/m", "cell": {"a": 9.544, "b": 4.6, "c": 11.072, "beta": 108.73}, "sites": [["Rb", "2e", 0.2287, 0.25, 0.2599], ["Hg", "2e", 0.09, 0.25, 0.6188], ["Pu", "2e", 0.6804, 0.25, 0.1405], ["Te", "2e", 0.097, 0.25, 0.8751], ["Te", "2e", 0.5344, 0.25, 0.8474], ["Te", "2e", 0.7652, 0.25, 0.4515]]}}, "values": {"formation_energy_eV_per_atom": -1.007, "energy_above_hull_meV_per_atom": 16, "cohesive_energy_eV_per_atom": 3.14, "band_gap_eV": 0.34, "gap_is_direct": false, "least_direct_gap_eV": 0.51, "density_g_per_cm3": 6.82, "volume_Å3_per_atom": 37.05, "magnetic_order": "ferromagnetic", "kind_of_order_is_decided_in_this_method": null, "net_moment_μB_per_formula_unit": 5.0, "formation_energy_with_spin_orbit_eV_per_atom": -0.994, "band_gap_with_spin_orbit_eV": 0.21, "dimensions_of_bonding": 3, "is_polar": false, "nearest_neighbours_Å": {"Hg–Te": 2.78, "Pu–Te": 3.12, "Rb–Te": 3.6}, "neighbours": {"Rb": "7 Te at 3.60 to 4.03 Å", "Hg": "4 Te (1 at 2.78, 2 at 2.88 and 1 at 3.03 Å), 2 Hg at 3.51 Å and 2 Pu at 3.66 Å [HgTe₄ tetrahedron, angles 105 to 115°]", "Pu": "6 Te at 3.12 to 3.29 Å and 2 Hg at 3.66 Å [PuTe₆ octahedron, angles 84 to 95°]", "Te1": "1 Hg at 2.78 Å, 2 Pu at 3.17 Å and 3 Rb (2 at 3.70 and 1 at 4.03 Å)", "Te2": "3 Pu (1 at 3.12 and 2 at 3.13 Å) and 2 Rb at 3.60 Å", "Te3": "3 Hg (2 at 2.88 and 1 at 3.03 Å), 1 Pu at 3.29 Å and 2 Rb at 3.78 Å"}, "lowest_mixture_of_other_formulas": [{"formula": "RbPuTe2", "space_group": "R-3m", "share_of_atoms": 0.667, "formation_energy_eV_per_atom": -1.453, "structure_is_by_analogy": true}, {"formula": "HgTe", "space_group": "F-43m", "share_of_atoms": 0.333, "formation_energy_eV_per_atom": -0.161, "structure_is_from": "the Materials Project"}], "energy_above_that_mixture_meV_per_atom": 16}, "notes_on_the_results": {"notes": ["Through its 4 Te, Hg shares edges with 2 Hg and 2 Pu, and corners with 2 Hg (Hg–Te–Hg 105°) and 1 Pu. Through its 6 Te, Pu shares edges with 2 Hg and 4 Pu, and a corner with 1 Hg. That count leaves out Rb.", "The formation energy is relative to bcc Rb, solid Hg, distorted δ-Pu (not its usual form, antiferromagnetic in r²SCAN+rVV10, unlike the real metal) and trigonal Te.", "The band gap is indirect, from Γ to a point near k = (0.35, 0, 0.24). Both edges of the gap belong to the majority spin. The least direct gap within one spin lies at a point near k = (0.23, 0, −0.12). Here k is in the reciprocal axes of the conventional cell.", "In r²SCAN+rVV10, a gap as narrow as this crystal's is often half the real one, or less.", "A run with spin–orbit coupling can settle in several states, so it was started both afresh and from the saved density of a run without the coupling. The start from the density gives the values with the coupling, since it ended 11 meV per Pu atom below the fresh start, which had a gap of 0.08 eV. These starts can't rule out a still lower state. Each run that read the density was on the DFT code, and its time includes a repeat of the run that saved it.", "The runs that ranked the magnetic orders may have filled the f orbitals differently. Another order may be as low or lower, so the one that is given isn't established."]}, "run_times": {"relaxation_and_ground_state": ["The learned potential PET-OMat, first guess at the structure, which DFT may not use (12 atoms): 8 s on 4 vCPUs (AMD EPYC).", "r²SCAN+rVV10 single point, 4 runs (12 atoms, spin-polarised): from 2.5 min (30 k-points, light settings) to 3.8 min (30 k-points) on 4 vCPUs (Intel Xeon), summing to 12 min.", "r²SCAN+rVV10 single point, 12 runs (spin-polarised): from 26 s (12 atoms, 40 k-points, light settings) to 22 min (48 atoms, 10 k-points, light settings) on 16 vCPUs, summing to 41 min.", "r²SCAN+rVV10 relaxation, 3 runs (12 atoms, spin-polarised): from 80 s (84 k-points, 2 steps) to 4.5 min (48 k-points, 14 steps) on 16 vCPUs (AMD EPYC), summing to 7.3 min.", "r²SCAN+rVV10 relaxation, 2 runs (24 atoms, spin-polarised): 23 min (48 k-points, 2 steps) and 84 min (24 k-points, 12 steps) on 32 vCPUs (Intel Xeon).", "r²SCAN+rVV10 relaxation, with its SCF unconverged, 2 runs (24 atoms, spin-polarised): 3.9 min (48 k-points) and 4.5 min (24 k-points) on 16 vCPUs (AMD EPYC).", "r²SCAN+rVV10 single point with band energies, 4 runs (12 atoms, spin-polarised): from 54 s (96 k-points, bands at 11 k-points) to 2.9 min (96 k-points, bands at 32 k-points) on 16 vCPUs, summing to 6.8 min.", "r²SCAN+rVV10+SOC single point with band energies, 2 runs (12 atoms, 30 k-points): 8.1 min (with a search for the band edges over many further k-points) and 9.8 min (bands at 20 k-points) on 16 vCPUs.", "r²SCAN+rVV10+SOC single point with band energies, 2 runs (12 atoms, 30 k-points): 26 min (bands at 20 k-points) and 2.3 h (with a search for the band edges over many further k-points) on 4 vCPUs (Intel Xeon).", "Together these used 90 vCPU-hours."]}}